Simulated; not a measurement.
{"formula": "BiInTeS2", "space_group": "P2_1/m", "property": "band gap under pressure", "method": {"name": "r²SCAN+rVV10, from cells of slightly less and more volume with the shape and atoms relaxed, at 0 K", "program": "dft", "known_error": "In our tests of r²SCAN on nine mostly stiff crystals without moments, the gap's dE/d ln V was on average 1.0 eV from the measured one and its dE/dP 7 meV per GPa, though a soft crystal's error per GPa can be many times that."}, "notes": ["Its molecules, chains or layers are only weakly bound to one another, so the modulus, and any slope per GPa, is rough.", "The slopes leave out spin–orbit coupling, which can change them.", "The remaining notes are on the crystal's structure and ground state.", "With spin–orbit coupling a gap in r²SCAN+rVV10 is usually too narrow, so it needn't be nearer the real one than the gap without."], "caution": "The crystal's structure or ground state is in some doubt; see the notes after the results.", "values": {"gap_slope_with_pressure_meV_per_GPa": -64.6, "gap_slope_with_log_volume_eV": 1.79, "least_direct_gap_slope_with_log_volume_eV": 1.41, "hydrostatic_bulk_modulus_GPa": 27.8}, "structure": {"cell": {"a": 6.748, "b": 5.321, "c": 7.947, "beta": 96.66}, "sites": [["Bi", "2e", 0.2416, 0.25, 0.4084], ["In", "2e", 0.1172, 0.25, 0.8619], ["Te", "2e", 0.4946, 0.25, 0.7628], ["S", "2e", 0.9015, 0.25, 0.5711], ["S", "2e", 0.9453, 0.25, 0.1215]], "relaxed_in": "r²SCAN+rVV10", "starting_structure": "a calculated one from the Alexandria database"}, "ground_state": {"method": "r²SCAN+rVV10", "program": "dft", "energy_above_hull_meV_per_atom": 110, "band_gap_eV": 1.27, "band_gap_with_spin_orbit_eV": 1.15, "magnetic_order": "none"}, "notes_on_the_results": {"notes": ["With 2% less and more volume (steps of 0.02 in ln V), and the shape and atoms relaxed, the pressure changes by +0.60 and −0.51 GPa, which is a bulk modulus of 27.8 GPa. Each 1% of volume changes a by 0.43%, b by 0.18% and c by 0.33%, and the angles too.", "The r²SCAN+rVV10 gap changes by −36 meV when squeezed and by +36 meV when stretched, so dE/d ln V is 1.79 eV and dE/dP is −64.6 meV per GPa.", "The least direct gap changes by −31 meV when squeezed and by +25 meV when stretched, so its dE/d ln V is 1.41 eV and its dE/dP is −50.7 meV per GPa.", "The remaining notes are on the crystal's structure and ground state.", "Spin–orbit coupling narrows the gap in r²SCAN+rVV10 little, if at all. In our tests on such compounds of Pb, Bi or Po, that gap was typically 20 to 30% narrower than HSE06's, which may itself be too wide."]}, "run_times": {"this_property": ["r²SCAN+rVV10 relaxation in a fixed cell, 9 runs (10 atoms, 150 k-points): from 14 s (3 steps) to 28 s (7 steps) on 16 vCPUs (AMD EPYC), summing to 3.0 min.", "r²SCAN+rVV10 single point with band energies, 3 runs (10 atoms, 36 k-points, bands at 62 k-points): 7 to 8 s each on 16 vCPUs (AMD EPYC), summing to 23 s.", "Together these used 55 vCPU-minutes."]}}